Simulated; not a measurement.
{"formula": "BaLa2Ru", "space_group": "R-3m", "property": "magnetic ground state among collinear orders", "method": {"name": "r²SCAN", "program": "dft", "known_error": "On metals with no moment on V to Ni or in an f shell in our tests, it told rightly whether a magnet has a net moment or is an antiferromagnet in 4 of 7, gave moments to 7 of 18 that have no magnetic order, and made weak magnets' moments several times too large. Its competing phases and elements may have used any of our builds. Put on one zero, their energies agreed within 0.13 meV per atom in nine of ten, but about one magnetic run in fifty ended in another state."}, "notes": ["The moments are spins alone, and a site's is that within a sphere whose radius is about 0.4 of its atom's shortest bond."], "caution": "Some of these results are doubtful; see the notes after them.", "structure": {"cell": {"a": 4.229, "c": 30.843}, "sites": [["Ba", "3a", 0, 0, 0], ["La", "6c", 0, 0, 0.214], ["Ru", "3b", 0, 0, 0.5]], "relaxed_in": "r²SCAN", "starting_structure": "a calculated one from the Alexandria database"}, "values": {"magnetic_order": "antiferromagnetic", "kind_of_order_is_decided_in_this_method": true, "net_moment_μB_per_formula_unit": 0.0, "site_moments_μB": {"Ba": [0.11, -0.11], "La": [0.02, -0.02]}, "list_of_orders": [{"order": "parallel spins", "energy_meV_per_magnetic_atom": 0}, {"order": "the ground state's order (spins opposed in all of the Ba–Ba pairs at 10.59 Å)", "energy_meV_per_magnetic_atom": 10.3}]}, "ground_state": {"method": "r²SCAN", "program": "dft", "energy_above_hull_meV_per_atom": null}, "notes_on_the_results": {"notes": ["By their coarse meshes of k-points, the list's energies can be several meV off.", "Spins are parallel out to 8.46 Å, and opposed in all of the Ba–Ba pairs at 10.57 Å and in none at 11.19 Å. Each spin is spread over several atoms or lies between them. The spin density's absolute value adds up to 0.91 μB per formula unit, and the moments within atomic spheres, without their signs, to 0.15. The state that counts as parallel spins has a net moment of 0.19 μB per formula unit, though part of that state's own spin density is opposed, so that its absolute value adds up to 0.78. DFT often gives a metal weak moments that the real one lacks, so this one's may not be real.", "This is the lowest state found from six collinear starts. The list's distances and energies, per Ba, are from rougher runs with fewer k-points, on the structure relaxed from parallel spins. With the two compared states relaxed and with the full k-points, this state lies 2.7 meV per Ba below parallel spins. Most of the moment lies outside the spheres of the atoms that count as magnetic, so these energies aren't couplings between those atoms' spins. The list leaves out the starts that lost their opposed spins, or that were compared only on other k-points. On the structure relaxed from parallel spins, this order lies 2.6 meV per Ba below them with the full k-points, and 2.5 below them with a finer mesh."]}}